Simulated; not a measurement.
{"formula": "Sr4AsBr5", "space_group": "C2/m", "property": "band gap", "method": {"name": "HSE06, without phonons or spin–orbit coupling, but for the values that name the coupling", "program": "dft", "known_error": "In our tests on 150 semiconductors to which it gave 1 to 4 eV, HSE06 missed the measured gap by 0.3 eV on average, and was up to about 1 eV too narrow in ionic ones."}, "notes": ["Coordinates of k are in the reciprocal axes of the conventional cell."], "structure": {"cell": {"a": 19.257, "b": 4.507, "c": 8.607, "beta": 108.7}, "sites": [["Sr", "4i", 0.168, 0, 0.1256], ["Sr", "4i", 0.497, 0, 0.7568], ["As", "2a", 0, 0, 0], ["Br", "2c", 0, 0, 0.5], ["Br", "4i", 0.3318, 0, 0.1305], ["Br", "4i", 0.3285, 0, 0.6358]], "relaxed_in": "r²SCAN+rVV10", "starting_structure": "a calculated one from the Alexandria database"}, "values": {"band_gap_eV": 2.61, "gap_type": "indirect, but nearly direct", "valence_top_at": "Γ", "conduction_bottom_at": "zone-boundary point k = (1, 0, 0)", "least_direct_gap_eV": 2.63, "least_direct_gap_at": "zone-boundary point k = (1, 0, 0)", "band_gap_with_spin_orbit_eV": 2.6}, "ground_state": {"method": "r²SCAN+rVV10", "program": "dft", "energy_above_hull_meV_per_atom": 20, "band_gap_eV": 2.16, "magnetic_order": "none"}, "notes_on_the_results": {"notes": ["The gap with spin–orbit coupling is HSE06's, less the 0.01 eV that the coupling takes from the gap in r²SCAN on this structure."]}, "run_times": {"this_property": ["HSE06 single point with band energies (10 atoms, 36 k-points, bands at 5 k-points): 12 s on 16 vCPUs (AMD EPYC).", "r²SCAN single point, 2 runs (10 atoms): 12 s (36 k-points) and 25 s (135 k-points) on 4 vCPUs (Intel Xeon).", "r²SCAN single point with band energies (10 atoms, 36 k-points, bands at 65 k-points): 6 s on 16 vCPUs (AMD EPYC).", "r²SCAN single point with band energies (10 atoms, 36 k-points, bands at 10 k-points): 12 s on 4 vCPUs (Intel Xeon).", "r²SCAN+SOC single point with band energies (10 atoms, 36 k-points, with a search for the band edges over many further k-points): 11 s on 16 vCPUs (AMD EPYC).", "Together these used 11 vCPU-minutes.", "Of these, the runs added for a study of the band edges with spin–orbit coupling (methods run: r²SCAN, r²SCAN+SOC) used 7.8 vCPU-minutes.", "A calculation may also rest on runs that weren't added for it."]}}